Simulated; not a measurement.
{"film": "amorphous In–Ga–Zn oxide (In:Ga:Zn = 2:2:1)", "defect": "none", "method": "Plane-wave PAW DFT in VASP 6.6.1, with the potentials In_d, Ga_d_GW, Zn, O and H, at 450 eV, in a periodic amorphous cell of about 72 metal atoms, made self-consistent at the one k-point (¼, ¼, ¼). Each run begins with a rough one in PBEsol, which in a charged cell gives a BRMIX warning, as it starts from neutral atoms. Every run is a single point at a structure that r²SCAN relaxed in our DFT code, in a cell that a learned potential had quenched. r²SCAN and LAK are meta-GGAs, and HSE06 is a screened hybrid. A quadrupole coupling, as NMR sees it, is C_Q = eQV_zz/h, where V_zz is the largest principal value in size of the electric field gradient at the nucleus, with the atoms at rest and no spin. η is that tensor's asymmetry, from 0 to 1, and near 1 the sign of C_Q means little. Q is 2.85783 for ²H, −25.58 for ¹⁷O, 772 for ¹¹⁵In, 107 for ⁷¹Ga and 122 for ⁶⁷Zn, in mb (Pyykkö, Mol. Phys. 116, 1328, 2018), the last good to 8%. The cores are frozen, so their polarisation is left out. Semicore r²SCAN frees the s and p shells under the metals' d shells, with their _sv_GW potentials at 520 eV. In, Ga and Zn count as bonded to O within 2.65, 2.35 and 2.5 Å, and to H within 2.45, 2.2 and 2.25, and H to O within 1.3.", "film's_making": "The film is modelled by 8 cubic, periodic and stoichiometric cells of 168 atoms, with no surface and no hydrogen of their own. A learned potential cooled each from a melt, at 10 K/ps from 1,900 to 700 K, at no pressure. r²SCAN relaxed the cells to zero pressure, though a cube keeps a shear stress of about 1 GPa, and aged them: it put a vacancy (neutral, and +2) or a proton at each O, or a hydride beside each metal atom, relaxed, undid that and relaxed again, and kept any form that was over 0.04 eV lower with no O–O or metal–metal bond. A wider search can still find lower ones. A sputtered or ALD film isn't made so, and its structure may differ.", "known_errors": "Against PySCF's r²SCAN with all electrons in 11 small molecules, the gradients at In, Ga and Zn were on average 10 to 12% too small with the usual potentials, and 2 to 4% with semicore ones, which free the next s and p shells. With either they were about 4% too small at O, and 3% too large at H. In four cells of amorphous InGaZnO₄, semicore potentials raised In's by 10%, Ga's by 9% and Zn's by 4%. No value here is corrected for that. In five defects' cells with the usual potentials, a cutoff of 600 eV or four k-points moved an element's in r²SCAN by under 1% on average. No larger cell was tried, and no second code has repeated a film.", "lab_check": "Against seven measured couplings of Zn, Ga and O in crystalline oxides and hydroxides, r²SCAN's median miss was 20%, which misses our bar of 15%, LAK's 20% and HSE06's 18%. r²SCAN's were 20 to 26% too small at three Ga, 43% at the one Zn, and up to 17% too large at three O. With semicore potentials, which we tried afterwards, its median miss was 18%. We found none at In or H, or in a film.", "series": "Quadrupole couplings: perfect cells of amorphous In–Ga–Zn oxide (In:Ga:Zn = 2:2:1)", "cell": {"name": "cell 4", "atoms": "In28 Ga28 Zn14 O98", "side_Å": 13.07, "film's_density_g/cm³": 5.88}, "¹¹⁵In": {"columns": "the atom (and its neighbours), its shortest and longest bonds in Å, C_Q in MHz in r²SCAN, LAK, HSE06 and semicore r²SCAN, and η in r²SCAN", "rows": ["0 (5 O) 2.08 2.33 -195 -193 -205 -207 0.90", "1 (4 O) 2.02 2.12 241 236 258 264 0.77", "2 (6 O) 2.09 2.40 349 346 367 381 0.03", "3 (6 O) 2.06 2.39 275 273 290 286 0.80", "4 (6 O) 2.09 2.38 -191 -190 -201 -202 0.33", "5 (5 O) 2.04 2.61 -248 -245 -265 -267 0.57", "6 (6 O) 2.05 2.36 77 76 80 86 0.22", "7 (5 O) 2.09 2.24 248 246 261 272 0.75", "8 (6 O) 2.12 2.63 286 284 303 315 0.41", "9 (5 O) 2.02 2.27 286 282 302 313 0.53", "10 (5 O) 2.08 2.18 228 224 241 250 0.43", "11 (5 O) 2.04 2.28 -218 -215 -231 -247 0.81", "12 (5 O) 2.10 2.15 235 233 245 263 0.61", "13 (5 O) 2.09 2.22 123 122 131 136 0.43", "14 (6 O) 2.07 2.62 206 205 215 220 0.25", "15 (6 O) 2.12 2.46 206 204 216 212 0.49", "16 (4 O) 2.00 2.10 -331 -327 -354 -360 0.44", "17 (5 O) 2.01 2.31 -355 -351 -377 -377 0.24", "18 (5 O) 2.05 2.32 -281 -278 -298 -308 0.74", "19 (5 O) 2.05 2.37 -205 -203 -214 -219 0.98", "20 (6 O) 2.07 2.38 291 287 301 308 0.24", "21 (6 O) 2.07 2.44 376 374 394 401 0.18", "22 (6 O) 2.10 2.31 148 146 154 165 0.81", "23 (5 O) 2.06 2.23 -152 -151 -162 169 0.98", "24 (6 O) 2.08 2.32 -186 -186 -195 -207 0.70", "25 (6 O) 2.11 2.45 -149 -148 -157 -163 0.91", "26 (5 O) 2.02 2.27 153 151 160 157 0.48", "27 (5 O) 2.04 2.47 -170 -169 -181 -180 0.64"], "mean_size_of_C_Q_MHz": {"all": {"r²SCAN": 229, "LAK": 227, "HSE06": 241, "semicore r²SCAN": 248}, "the 14 with 5 O": {"r²SCAN": 221, "LAK": 219, "HSE06": 234, "semicore r²SCAN": 240}, "the 12 with 6 O": {"r²SCAN": 228, "LAK": 227, "HSE06": 239, "semicore r²SCAN": 245}}}, "⁷¹Ga": {"columns": "the atom (and its neighbours), its shortest and longest bonds in Å, C_Q in MHz in r²SCAN, LAK, HSE06 and semicore r²SCAN, and η in r²SCAN", "rows": ["28 (4 O) 1.82 1.90 -17.7 -17.7 -18.3 -19.7 0.83", "29 (4 O) 1.80 1.84 13.5 13.3 13.9 14.5 0.51", "30 (4 O) 1.79 1.89 -12.7 -12.7 -13.3 -13.3 0.47", "31 (4 O) 1.84 1.87 -9.9 -9.7 -10.1 -10.9 0.57", "32 (4 O) 1.80 1.90 13.1 13.0 13.7 14.1 0.75", "33 (4 O) 1.84 1.89 -17.1 -17.1 -17.9 -18.7 0.98", "34 (5 O) 1.91 1.98 -14.5 -14.7 -15.2 -16.0 0.57", "35 (4 O) 1.80 1.89 -17.1 -17.1 -17.9 -18.5 0.57", "36 (4 O) 1.80 1.93 24.2 24.3 25.2 26.3 0.10", "37 (4 O) 1.82 1.84 -15.4 -15.3 -16.1 -16.6 0.39", "38 (4 O) 1.82 1.90 16.5 16.9 17.1 17.7 0.26", "39 (4 O) 1.80 1.89 -16.6 -16.7 -17.3 -18.2 0.58", "40 (4 O) 1.79 1.88 -16.7 -16.6 -17.3 -18.3 0.97", "41 (4 O) 1.79 1.87 16.9 17.0 -17.7 -18.3 0.98", "42 (4 O) 1.80 1.87 13.7 13.7 14.2 14.8 0.31", "43 (4 O) 1.84 1.85 -12.7 -12.8 -13.3 -14.0 0.70", "44 (4 O) 1.78 1.90 -25.8 -25.9 -27.0 -27.5 0.44", "45 (5 O) 1.84 2.08 -12.8 -13.0 -13.4 -13.7 0.61", "46 (4 O) 1.82 1.89 24.8 24.7 25.5 27.4 0.60", "47 (4 O) 1.82 1.97 31.0 31.2 32.2 33.6 0.70", "48 (5 O) 1.89 2.00 21.8 21.8 22.4 23.5 0.42", "49 (5 O) 1.85 2.12 -13.8 -14.0 -14.4 -15.0 0.73", "50 (4 O) 1.81 1.89 18.7 18.6 19.3 20.4 0.83", "51 (4 O) 1.82 1.89 9.9 9.8 10.2 10.8 0.28", "52 (4 O) 1.84 1.89 11.7 11.6 12.0 13.1 0.39", "53 (5 O) 1.85 2.11 -14.4 -14.6 -15.1 -15.4 0.70", "54 (5 O) 1.83 2.19 -11.8 -11.9 -12.2 -12.8 0.99", "55 (5 O) 1.86 2.28 14.3 14.5 14.8 15.7 0.68"], "mean_size_of_C_Q_MHz": {"all": {"r²SCAN": 16.4, "LAK": 16.4, "HSE06": 17.0, "semicore r²SCAN": 17.8}, "the 21 with 4 O": {"r²SCAN": 16.9, "LAK": 17.0, "HSE06": 17.6, "semicore r²SCAN": 18.4}, "the 7 with 5 O": {"r²SCAN": 14.8, "LAK": 14.9, "HSE06": 15.4, "semicore r²SCAN": 16.0}}}, "⁶⁷Zn": {"columns": "the atom (and its neighbours), its shortest and longest bonds in Å, C_Q in MHz in r²SCAN, LAK, HSE06 and semicore r²SCAN, and η in r²SCAN", "rows": ["56 (5 O) 2.02 2.47 5.8 5.8 5.8 6.7 0.66", "57 (4 O) 1.91 2.05 -17.6 -18.0 -18.4 -17.4 0.63", "58 (5 O) 1.92 2.29 21.9 22.4 22.0 23.8 0.60", "59 (4 O) 1.95 2.04 -4.4 -4.4 -4.5 -4.5 0.81", "60 (4 O) 1.94 2.07 14.6 15.1 15.0 15.0 0.45", "61 (5 O) 1.93 2.21 -19.2 -19.5 -19.6 -19.3 0.21", "62 (4 O) 1.92 2.17 24.2 24.5 24.6 24.9 0.22", "63 (4 O) 1.89 2.02 -24.2 -24.4 -25.6 -25.0 0.29", "64 (4 O) 1.94 2.09 -21.7 -22.0 -22.7 -21.5 0.58", "65 (5 O) 1.89 2.29 23.4 24.0 24.1 -24.0 0.98", "66 (4 O) 1.92 1.99 18.4 18.7 18.5 19.1 0.29", "67 (5 O) 1.98 2.27 -16.7 -17.1 -17.4 -16.4 0.49", "68 (4 O) 1.91 2.03 -20.5 -20.7 -21.6 -21.6 0.44", "69 (5 O) 1.97 2.30 18.0 18.5 18.3 18.7 0.19"], "mean_size_of_C_Q_MHz": {"all": {"r²SCAN": 17.9, "LAK": 18.2, "HSE06": 18.4, "semicore r²SCAN": 18.4}, "the 8 with 4 O": {"r²SCAN": 18.2, "LAK": 18.5, "HSE06": 18.9, "semicore r²SCAN": 18.6}, "the 6 with 5 O": {"r²SCAN": 17.5, "LAK": 17.9, "HSE06": 17.9, "semicore r²SCAN": 18.2}}}, "¹⁷O": {"columns": "the atom (and its neighbours), its shortest and longest bonds in Å, C_Q in MHz in r²SCAN, LAK, HSE06 and semicore r²SCAN, and η in r²SCAN", "rows": ["70 (In2Ga) 1.81 2.13 4.95 4.44 5.25 4.94 0.21", "71 (In2Zn) 1.92 2.08 4.73 4.25 4.97 4.72 0.75", "72 (InGa2) 1.85 2.15 5.77 5.33 6.00 5.77 0.60", "73 (In3Ga) 1.87 2.44 2.63 2.45 2.77 2.62 0.44", "74 (InGaZn) 1.78 2.16 -3.42 -3.16 -3.63 -3.44 0.81", "75 (In2Zn) 2.02 2.11 5.21 4.66 5.49 5.19 0.67", "76 (In3Ga) 1.88 2.32 3.36 3.15 3.52 3.36 0.94", "77 (In2GaZn) 1.84 2.35 -1.45 -1.33 -1.53 -1.46 0.84", "78 (InGaZn) 1.88 2.06 4.81 4.40 5.07 4.81 0.55", "79 (InGa2) 1.85 2.05 6.93 6.51 7.14 6.94 0.36", "80 (In2Ga) 1.79 2.12 5.67 5.25 5.93 5.67 0.43", "81 (Ga2Zn) 1.82 1.98 5.15 4.74 5.35 5.16 0.68", "82 (In2GaZn) 1.83 2.39 4.50 4.19 4.70 4.50 0.59", "83 (In2Ga2) 1.80 2.29 -3.71 -3.55 -3.82 -3.70 0.58", "84 (In3Zn) 1.98 2.31 1.80 1.67 1.96 1.80 0.31", "85 (In2Ga) 1.83 2.12 6.05 5.57 6.29 6.03 0.37", "86 (In2Ga) 1.79 2.27 -4.42 -4.17 4.63 4.42 1.00", "87 (In4) 2.06 2.34 -2.26 -2.12 -2.39 -2.23 0.44", "88 (InGa2) 1.84 2.14 5.54 5.19 5.72 5.56 0.53", "89 (InGaZn) 1.80 2.08 4.75 4.34 4.97 4.76 0.06", "90 (In2Ga) 1.90 2.11 4.97 4.60 5.18 4.96 0.51", "91 (In3) 2.04 2.11 3.25 2.84 3.50 3.26 0.79", "92 (In2Ga) 1.85 2.11 4.56 4.22 4.75 4.55 0.23", "93 (InGa2) 1.83 2.12 4.85 4.50 5.05 4.86 0.88", "94 (InGa2) 1.86 2.16 4.92 4.61 5.08 4.93 0.79", "95 (InGa2) 1.84 2.11 6.68 6.29 6.89 6.69 0.42", "96 (InGaZn2) 1.96 2.26 1.45 1.40 1.43 1.45 0.79", "97 (In3) 2.02 2.10 4.28 3.88 4.53 4.28 0.24", "98 (InGaZn2) 1.89 2.39 -2.34 -2.22 -2.42 -2.35 0.15", "99 (InGa2Zn) 1.82 2.30 -3.65 -3.49 -3.77 -3.66 0.64", "100 (InGa2Zn) 1.87 2.23 3.29 3.17 3.39 3.29 0.12", "101 (In2Ga) 1.83 2.13 5.85 5.40 6.09 5.85 0.39", "102 (In2Ga) 1.84 2.13 4.02 3.73 4.20 4.02 0.16", "103 (In4) 2.07 2.32 3.15 3.02 3.27 3.14 0.56", "104 (In2Zn) 1.91 2.09 5.88 5.45 6.14 5.87 0.33", "105 (In3Ga) 1.83 2.61 -2.71 2.55 -2.84 -2.72 0.99", "106 (InGaZn2) 1.87 2.47 3.83 3.67 3.97 3.83 0.72", "107 (InGaZn) 1.87 2.02 5.43 5.13 5.59 5.42 0.37", "108 (InGaZn) 1.89 2.07 3.36 3.14 3.52 3.34 0.39", "109 (In2Ga) 1.82 2.11 4.45 4.12 4.65 4.44 0.50", "110 (InGaZn2) 1.85 2.63 -3.58 -3.42 -3.70 -3.58 0.80", "111 (InGaZn2) 1.84 2.39 -3.15 -2.90 -3.29 -3.16 0.63", "112 (In3Zn) 2.09 2.26 -1.88 -1.71 -2.07 -1.87 0.94", "113 (InGaZn) 1.80 2.09 4.72 4.36 4.89 4.72 0.27", "114 (InGa2) 1.84 2.12 6.08 5.69 6.29 6.10 0.01", "115 (InGa2) 1.84 2.12 5.58 5.15 5.82 5.59 0.28", "116 (InGa2) 1.83 2.06 5.41 4.95 5.68 5.42 0.43", "117 (In2Ga) 1.85 2.26 4.99 4.65 5.24 4.99 0.61", "118 (In2Zn2) 1.98 2.27 3.44 3.18 3.64 3.44 0.62", "119 (InGa2) 1.86 2.07 3.73 3.44 3.94 3.75 0.56", "120 (In2Ga) 1.93 2.14 5.01 4.54 5.31 5.01 0.43", "121 (InGaZn) 1.81 2.07 -4.94 -4.56 -5.20 -4.92 0.69", "122 (In2Ga) 1.94 2.14 4.82 4.33 5.14 4.81 0.87", "123 (Ga2Zn) 1.86 1.99 5.51 5.13 5.71 5.50 0.55", "124 (In2Ga) 1.85 2.17 5.16 4.82 5.43 5.17 0.56", "125 (In3) 2.07 2.10 3.46 3.23 3.63 3.46 0.18", "126 (In2Ga) 1.86 2.23 5.67 5.31 5.86 5.67 0.58", "127 (In4) 2.14 2.38 1.60 1.54 1.67 1.58 0.27", "128 (In4) 2.00 2.62 4.35 4.04 4.58 4.33 0.27", "129 (In2GaZn) 1.85 2.17 1.94 1.72 2.09 1.95 0.20", "130 (InGa2Zn) 1.89 2.45 3.67 3.57 3.71 3.67 0.82", "131 (Ga3) 1.89 1.94 5.48 5.12 5.71 5.50 0.19", "132 (In3) 2.04 2.13 3.88 3.62 4.12 3.88 0.81", "133 (InGaZn2) 1.91 2.29 -3.51 -3.40 -3.65 -3.49 0.18", "134 (InGa2) 1.85 2.11 3.29 3.09 3.45 3.30 0.87", "135 (Ga2Zn) 1.80 1.99 4.81 4.43 5.01 4.82 0.77", "136 (InGaZn2) 1.84 2.27 2.10 1.98 2.20 2.10 0.45", "137 (In2Ga) 1.92 2.12 3.50 3.15 3.74 3.51 0.75", "138 (In2GaZn) 1.87 2.33 -2.54 -2.44 -2.64 -2.54 0.87", "139 (InGa2) 1.82 2.25 6.08 5.57 6.34 6.11 0.42", "140 (Ga3) 1.79 2.08 4.38 4.04 4.53 4.39 0.57", "141 (InGaZn) 1.87 2.19 4.29 4.03 4.49 4.29 0.79", "142 (Ga2Zn) 1.80 2.01 3.63 -3.37 3.78 3.65 0.96", "143 (In2Ga2) 1.89 2.47 3.07 2.87 3.16 3.07 0.12", "144 (In2Ga2) 1.88 2.40 1.36 -1.28 1.44 1.36 0.91", "145 (InGaZn) 1.85 2.08 4.94 4.56 5.16 4.94 0.44", "146 (InGaZn) 1.80 2.09 4.83 4.41 5.05 4.84 0.77", "147 (Ga2Zn) 1.82 1.99 5.15 4.82 5.34 5.16 0.63", "148 (InGa2Zn) 1.94 2.36 3.64 3.57 3.64 3.64 0.44", "149 (In2Ga) 1.84 2.17 4.38 3.98 4.59 4.39 0.36", "150 (In3Ga) 1.89 2.46 3.20 3.02 3.35 3.20 0.51", "151 (GaZn3) 1.84 2.03 -2.32 -2.26 -2.40 -2.33 0.58", "152 (Ga3) 1.86 1.89 4.11 3.72 4.35 4.12 0.50", "153 (In3Ga) 1.92 2.37 2.74 2.51 2.91 2.75 0.82", "154 (In2GaZn) 1.93 2.22 3.13 2.90 3.30 3.12 0.32", "155 (Ga2Zn) 1.82 2.04 6.12 5.70 6.34 6.13 0.32", "156 (InGaZn2) 1.97 2.20 1.78 1.67 1.85 1.77 0.37", "157 (InGa2) 1.85 2.08 2.73 2.44 2.92 2.75 0.63", "158 (In2Ga) 1.83 2.15 -4.63 -4.35 -4.85 -4.63 0.88", "159 (InGaZn2) 1.94 2.29 2.88 2.72 3.02 2.88 0.36", "160 (Ga2Zn) 1.85 2.02 4.07 3.88 4.20 4.08 0.68", "161 (Ga2Zn2) 1.92 2.19 -2.97 -2.83 -3.03 -2.97 0.33", "162 (In2Ga) 1.84 2.16 4.63 4.24 4.91 4.64 0.70", "163 (In2Ga2) 1.92 2.28 2.43 2.33 2.50 2.40 0.97", "164 (InGaZn) 1.85 2.15 4.11 3.82 4.28 4.10 0.45", "165 (GaZn3) 1.82 2.03 -2.98 -2.91 -3.05 -2.99 0.77", "166 (GaZn2) 1.86 2.02 4.05 3.74 4.21 4.06 0.62", "167 (In2Ga) 1.84 2.15 4.81 4.48 5.02 4.82 0.32"], "mean_size_of_C_Q_MHz": {"all": {"r²SCAN": 4.05, "LAK": 3.77, "HSE06": 4.23, "semicore r²SCAN": 4.06}, "the 61 with 3 metals": {"r²SCAN": 4.8, "LAK": 4.44, "HSE06": 5.02, "semicore r²SCAN": 4.8}, "the 37 with 4 metals": {"r²SCAN": 2.82, "LAK": 2.67, "HSE06": 2.94, "semicore r²SCAN": 2.82}}}, "run_times": ["r²SCAN ground state, with core levels and field gradients, in VASP (168 atoms): 670 s on 16 vCPUs (AMD EPYC).", "LAK ground state, with core levels and field gradients, in VASP (168 atoms): 785 s on 16 vCPUs (AMD EPYC).", "HSE06 ground state, with core levels and field gradients, in VASP (168 atoms): 3,819 s on 16 vCPUs (Intel Xeon).", "semicore r²SCAN ground state, with core levels and field gradients, in VASP (168 atoms): 3,629 s on 16 vCPUs (Intel Xeon)."]}